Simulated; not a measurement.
{"formula": "SrPt", "space_group": "Pnma", "property": "relaxed structure and formation energy", "method": {"name": "r²SCAN", "program": "our DFT code", "known_error": "On alloys and other crystals with few anions or none in our tests, it missed measured formation enthalpies by 0.05 eV per atom and volumes by 1.5% on average. Its competing phases and elements may have used any of our builds. Put on one zero, their energies agreed within 0.13 meV per atom in nine of ten, but about one magnetic run in fifty ended in another state."}, "notes": ["A learned potential took the relaxation's first steps, and DFT finished it. No distortion of lower symmetry was looked for, except any that an order of spins or orbitals brings, so the crystal may be unstable against one.", "The values with spin–orbit coupling rest on a further run, with no atom moved. All the others leave it out. In our tests on six compounds, our DFT code and VASP differed by 0.01 eV per atom on average in the coupling's effect on the formation energy.", "The hull is built from a list of measured and predicted phases of these elements, in the same method. Most of those were relaxed by a learned potential and then loosely by DFT, which in a few left the potential's cell as it was.", "In our tests the cohesive energies of 22 transition metals missed by 0.4 eV per atom on average, and a compound carries its elements' errors in proportion.", "The formation energy is relative to fcc Sr (ferromagnetic in r²SCAN, unlike the real metal; the moments lower that metal by about 8 meV per Sr atom) and fcc Pt."], "caution": "Some of these results are doubtful; see the notes after them.", "structure": {"cell": {"a": 7.938, "b": 4.492, "c": 5.929}, "sites": [["Sr", "4c", 0.1808, 0.25, 0.1257], ["Pt", "4c", 0.0364, 0.25, 0.6246]], "relaxed_in": "r²SCAN", "before_relaxation": {"source": "a calculated one from the Alexandria database", "space_group": "Pnma", "cell": {"a": 8.002, "b": 4.53, "c": 5.959}, "sites": [["Sr", "4c", 0.1806, 0.25, 0.1241], ["Pt", "4c", 0.0354, 0.25, 0.6233]]}}, "values": {"formation_energy_eV_per_atom": -0.861, "energy_above_hull_meV_per_atom": 41, "cohesive_energy_eV_per_atom": 4.6, "band_gap_eV": 0.0, "states_at_fermi_level_per_eV_per_atom": 0.08, "unenhanced_sommerfeld_coefficient_mJ_per_K2_per_mol_of_atoms": 0.18, "density_g_per_cm3": 8.88, "volume_Å3_per_atom": 26.42, "magnetic_order": "none", "formation_energy_with_spin_orbit_eV_per_atom": -0.802, "band_gap_with_spin_orbit_eV": 0.0, "states_at_fermi_level_with_spin_orbit_per_eV_per_atom": 0.09, "dimensions_of_bonding": 3, "is_polar": false, "nearest_neighbours_Å": {"Pt–Pt": 2.75, "Sr–Pt": 3.17}, "neighbours": {"Sr": "7 Pt at 3.17 to 3.20 Å and 6 Sr (4 at 3.88 and 2 at 3.94 Å)", "Pt": "2 Pt at 2.75 Å (110° apart) and 7 Sr at 3.17 to 3.20 Å"}, "lowest_mixture_of_other_formulas": [{"formula": "Sr5Pt4", "space_group": "Pnma", "share_of_atoms": 0.643, "formation_energy_eV_per_atom": -0.85, "structure_is_from": "the Materials Project"}, {"formula": "Sr2Pt3", "space_group": "Cmce", "share_of_atoms": 0.357, "formation_energy_eV_per_atom": -0.945, "structure_is_from": "OQMD"}], "energy_above_that_mixture_meV_per_atom": 22}, "notes_on_the_results": {"notes": ["The states at the Fermi level are averaged over about 0.1 eV. Its bands overlap so little that this average may be what gives it most of them, so they and the Sommerfeld coefficient are only rough.", "The crystal lies 41 meV per atom above another structure of this formula, one built by analogy with a form of BaPt, in space group P6_3/mmc. That structure has a formation energy of −0.902 eV per atom and 27.4 Å³ per atom, and is listed with 4 atoms in its primitive cell. On its own mesh of k-points, that structure's gap is zero in r²SCAN.", "The relaxed crystal is itself among the listed phases, one built by analogy.", "No lower state came from starting with parallel spins.", "It has no gap, as the valence and conduction bands overlap, by at least 0.19 eV.", "With spin–orbit coupling it has no gap, as the valence and conduction bands overlap by at least 0.18 eV. Without it there is none, as they overlap by at least 0.19 eV. The two overlaps come from different k-points, so a change in them needn't all be the coupling's.", "Its bands, in r²SCAN, touch or overlap only slightly, and that functional can close a real gap."]}, "run_times": {"relaxation_and_ground_state": ["The learned potential PET-MAD, first guess at the structure, which DFT may not use (8 atoms): 9 s on 4 vCPUs (AMD EPYC).", "Our DFT code, r²SCAN single point, 5 runs (8 atoms): from 14 s (160 k-points, light settings) to 35 s (450 k-points) on 4 vCPUs (Intel Xeon), summing to 1.9 min.", "Our DFT code, r²SCAN relaxation (8 atoms, 180 k-points, 6 steps): 12 s on 16 vCPUs (Intel Xeon).", "Our DFT code, r²SCAN single point with band energies, 2 runs (8 atoms, 210 k-points): 4 s (bands at 180 k-points) and 19 s (bands at 576 k-points) on 16 vCPUs.", "Our DFT code, r²SCAN single point with band energies, 2 runs (8 atoms, 210 k-points): 14 s (bands at 15 k-points) and 21 s (bands at 22 k-points) on 4 vCPUs (Intel Xeon).", "Our DFT code, r²SCAN single point with density of states (8 atoms, 108 k-points, 864-point k-mesh for the density of states): 6 s on 16 vCPUs (AMD EPYC).", "Our DFT code, r²SCAN+SOC single point with density of states (8 atoms, 108 k-points, 864-point k-mesh for the density of states): 2.7 min on 16 vCPUs (Intel Xeon).", "Our DFT code, r²SCAN+SOC single point with band energies (8 atoms, 108 k-points, bands at 16 k-points): 13 s on 16 vCPUs (Intel Xeon).", "Together these used 67 vCPU-minutes."]}}